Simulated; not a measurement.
{"formula": "Fe2Ga3", "space_group": "P-3m1", "property": "magnetic moments under pressure", "method": {"name": "r²SCAN, from cells of slightly less and more volume with the shape and atoms relaxed, at 0 K", "program": "dft", "known_error": "In our tests of r²SCAN on three strongly magnetic metals, the net moment's fall with pressure was within 12% of the measured one in two of them, but three times too small in YFe₂, and in 29 crystals whose d ln m/d ln V was 1 or more, another meta-GGA found no magnetic order in half, and typically differed by a factor of two in the rest."}, "notes": ["The remaining notes are on the crystal's structure and ground state.", "r²SCAN puts the magnetic metals Cr, Fe and Co too low in energy beside many of their compounds, so one that has been made can seem unstable, most of all where that element is among its competing phases.", "r²SCAN can give a metal moments that are too large, or that the real one lacks, and can choose the wrong order."], "caution": "The crystal's structure or ground state is in some doubt; see the notes after the results.", "values": {"log_moment_slope_with_log_volume": 0.79, "hydrostatic_bulk_modulus_GPa": 108}, "structure": {"cell": {"a": 4.147, "c": 4.938}, "sites": [["Fe", "2d", "1/3", "2/3", 0.1043], ["Ga", "1a", 0, 0, 0], ["Ga", "2d", "1/3", "2/3", 0.6142]], "relaxed_in": "r²SCAN", "starting_structure": "a calculated one from the Alexandria database"}, "ground_state": {"method": "r²SCAN", "program": "dft", "energy_above_hull_meV_per_atom": 9, "magnetic_order": "antiferromagnetic", "kind_of_order_is_decided_in_this_method": false}, "notes_on_the_results": {"notes": ["With 2% less and more volume (steps of 0.02 in ln V), and the shape and atoms relaxed, in the same magnetic order, the pressure changes by +2.26 and −2.04 GPa, which is a bulk modulus of 108 GPa. Each 1% of volume changes a by 0.35% and c by 0.31%.", "The integral of the spin density's size, which is 1.10 μB per atom, changes by −1.60% when squeezed and by +1.56% when stretched, so d ln m/d ln V is 0.79.", "The remaining notes are on the crystal's structure and ground state.", "The magnetic order is undecided, since the lowest states are too close to rank with confidence."]}, "run_times": {"this_property": ["r²SCAN relaxation in a fixed cell, 5 runs (10 atoms, 576 k-points, spin-polarised): from 15 s to 24 s (both of those: 3 steps) on 16 vCPUs (AMD EPYC), summing to 93 s."]}}